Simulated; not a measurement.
{"formula": "MgV4O8", "space_group": "Pm", "property": "band gap", "method": {"name": "HSE06, without phonons or spin–orbit coupling", "program": "dft", "known_error": "In our tests on seven magnetic oxides of Ti or V, HSE06's gap was 0.9 to 2.2 eV wider than the measured one."}, "notes": ["The least direct gap is taken within one spin.", "HSE06's band edges were sought on its k-mesh, at points where the ground state's bands lie at or near their edges, and where its own levels pointed to a narrower gap. So a place that symmetry doesn't fix is usually taken from those bands, and is only rough.", "HSE06 can hold up moments and open a false gap in a compound that is really a metal, as many with one d electron or a mixed valence are.", "Coordinates of k are in the reciprocal axes of the conventional cell.", "The remaining notes are on the crystal's structure and ground state.", "r²SCAN+U can choose the wrong magnetic order, or give one to a crystal that really has none."], "caution": "The crystal's structure or ground state is in some doubt; see the notes after the results.", "values": {"band_gap_eV": 1.38, "gap_type": "indirect", "valence_top_at": "near k = (0, 0.3, 0)", "conduction_bottom_at": "zone-boundary point k = (0.5, 0, 0.5)", "least_direct_gap_eV": 1.47, "least_direct_gap_at": "near k = (0, 0.3, 0)", "sizes_of_the_largest_moments_within_atomic_spheres_μB": {"V": 1.51}}, "structure": {"cell": {"a": 5.079, "b": 3.005, "c": 9.021, "beta": 89.36}, "sites": [["Mg", "1a", 0, 0, 0], ["V", "1a", 0.0001, 0, 0.3075], ["V", "1a", 0.6039, 0, 0.7773], ["V", "1b", 0.1146, 0.5, 0.5756], ["V", "1b", 0.5065, 0.5, 0.08], ["O", "1a", 0.2525, 0, 0.4465], ["O", "1a", 0.3714, 0, 0.9533], ["O", "1a", 0.71, 0, 0.1727], ["O", "1a", 0.9385, 0, 0.6717], ["O", "1b", 0.1506, 0.5, 0.1717], ["O", "1b", 0.4157, 0.5, 0.6862], ["O", "1b", 0.7829, 0.5, 0.9134], ["O", "1b", 0.8606, 0.5, 0.4178]], "relaxed_in": "r²SCAN+U (U = 1 eV on V)", "starting_structure": "a calculated one from the Materials Project"}, "ground_state": {"method": "r²SCAN+U", "program": "dft", "energy_above_hull_meV_per_atom": 81, "band_gap_eV": 0.34, "magnetic_order": "ferromagnetic"}, "notes_on_the_results": {"notes": ["Both edges belong to the majority spin.", "The remaining notes are on the crystal's structure and ground state.", "Another structure of this formula, one from the Materials Project in space group C2/m, lies 14 meV per atom below the crystal."]}, "run_times": {"this_property": ["HSE06 single point with band energies (13 atoms, 48 k-points, bands at 4 k-points, spin-polarised): 70 s on 16 vCPUs (AMD EPYC)."]}}